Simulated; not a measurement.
{"formula": "EuMg2Sb2", "space_group": "P-3m1", "property": "electronic permittivity and Born charges", "method": {"name": "HSE06 perturbation theory, with the ions held, on the structure from r²SCAN+rVV10, in its magnetic order", "program": "dft", "known_error": "In our tests of HSE06 on 15 magnetic insulators, beside four in which it gave no value or didn't finish, the electronic permittivity was typically 6% from the measured one, and no crystal's mean error was much over 10%, except in two compounds of Eu, whose values were 20 and 51% too high."}, "notes": ["The indices and the reflectance, at normal incidence, hold well below the gap and above the vibrations, and the polarisability is by Clausius and Mossotti's relation. A single permittivity is a mean over directions, and the single index and the reflectance follow from the mean electronic permittivity. The principal indices are listed lowest first, and the birefringence is their spread.", "Tensors have x along a and y in the plane of a and b, and a Born tensor is that of the atom at its site's listed position, with a row for each direction of the field.", "The structure's stability wasn't tested in HSE06.", "The remaining notes are on the crystal's structure and ground state.", "r²SCAN can make the volume of a compound of divalent Eu 5% too small.", "r²SCAN puts europium's filled 4f states too high, so the real gap may be much wider than r²SCAN's.", "With spin–orbit coupling a gap in r²SCAN+rVV10 is usually too narrow, so it needn't be nearer the real one than the gap without.", "r²SCAN+rVV10 can choose the wrong magnetic order, or give one to a crystal that really has none."], "caution": "Some of these results are doubtful; see the notes after them.", "structure": {"cell": {"a": 4.684, "c": 7.655}, "sites": [["Eu", "1a", 0, 0, 0], ["Mg", "2d", "1/3", "2/3", 0.3695], ["Sb", "2d", "1/3", "2/3", 0.7487]], "relaxed_in": "r²SCAN+rVV10", "starting_structure": "a measured one from the Crystallography Open Database"}, "values": {"electronic_permittivity": 9.56, "refractive_index": 3.09, "principal_refractive_indices": [3.088, 3.088, 3.1], "birefringence": 0.012, "reflectance_below_the_gap": 0.261, "electronic_polarisability_Å3_per_formula_unit": 25.7, "electronic_permittivity_tensor": [[9.54, 0, 0], [0, 9.54, 0], [0, 0, 9.61]], "born_charges_e": [{"site": "Eu", "mean": 2.44, "tensor": [[2.39, 0, 0], [0, 2.39, 0], [0, 0, 2.54]]}, {"site": "Mg", "mean": 1.84, "tensor": [[1.83, 0, 0], [0, 1.83, 0], [0, 0, 1.86]]}, {"site": "Sb", "mean": -3.06, "tensor": [[-3.02, 0, 0], [0, -3.02, 0], [0, 0, -3.13]]}]}, "ground_state": {"method": "r²SCAN+rVV10", "program": "dft", "energy_above_hull_meV_per_atom": 0, "magnetic_order": "antiferromagnetic", "kind_of_order_is_decided_in_this_method": false}, "notes_on_the_results": {"notes": ["Those differ slightly, which adds to the error of any difference between the runs, and can by itself fail a check.", "The field's first k-mesh was too coarse, so HSE06's response is from a finer one.", "Where the gap without exact exchange is narrow or closed, as it is here, HSE06's electronic permittivity can be far off.", "Spin–orbit coupling closes the gap in r²SCAN+rVV10, so these values, which leave it out, may be far off.", "The remaining notes are on the crystal's structure and ground state.", "The magnetic order is undecided, since the lowest states are too close to rank with confidence."]}, "run_times": {"this_property": ["HSE06 single point (10 atoms, 36 k-points, spin-polarised): 22 s on 16 vCPUs (AMD EPYC).", "HSE06 DFPT permittivity and Born charges with their ground state (10 atoms, 36 k-points, spin-polarised): 15 min on 32 vCPUs (AMD EPYC).", "PBEsol+U single point, 2 runs (10 atoms, spin-polarised): 7 s (36 k-points) and 10 s (192 k-points) on 4 vCPUs (AMD EPYC).", "PBEsol+U single point with band energies (10 atoms, 192 k-points, bands at 69 k-points, spin-polarised): 17 s on 16 vCPUs (AMD EPYC).", "PBEsol+U single point with band energies (10 atoms, 192 k-points, bands at 11 k-points, spin-polarised): 15 s on 4 vCPUs (AMD EPYC).", "PBEsol+U DFPT permittivity and Born charges with their ground state (10 atoms, 36 k-points, spin-polarised): 46 s on 16 vCPUs (AMD EPYC).", "PBEsol+U DFPT permittivity and Born charges with their ground state (10 atoms, 98 k-points, 243-point k-mesh for the density and further k-points of its own for the field's response, spin-polarised): 76 s on 16 vCPUs (AMD EPYC).", "HSE06 DFPT permittivity and Born charges with their ground state (10 atoms, 144 k-points, further k-points of its own for the field's response, spin-polarised): 17 min on 32 vCPUs (AMD EPYC).", "Together these used 18 vCPU-hours."]}}